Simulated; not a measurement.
{"formula": "Fe2RhSn", "space_group": "F-43m", "property": "magnetic ground state among collinear orders", "method": {"name": "r²SCAN", "program": "dft", "known_error": "On metals of V to Ni other than oxides and halides in our tests, it told rightly whether a magnet has a net moment or is an antiferromagnet in 82 of 96, made strong magnets' net moments 14% too large on average, and gave moments to 13 of 22 that have no magnetic order. Its competing phases and elements may have used any of our builds. Put on one zero, their energies agreed within 0.13 meV per atom in nine of ten, but about one magnetic run in fifty ended in another state."}, "notes": ["The moments are spins alone, and a site's is that within a sphere whose radius is about 0.4 of its atom's shortest bond.", "A label such as Fe1 counts that element's sites, in the structure's order.", "The values with spin–orbit coupling rest on a further run, with no atom moved and the spins started along c. All the others leave it out.", "Moments that are too large can reverse the polarisation's sign, as they do in iron.", "r²SCAN puts the magnetic metals Cr, Fe and Co too low in energy beside many of their compounds, so one that has been made can seem unstable, most of all where that element is among its competing phases.", "In our tests r²SCAN made most magnetic metals' net moments too large, a few by over half. A weak moment can be several times too large, and even a large one may not be real."], "caution": "Some of these results are doubtful; see the notes after them.", "values": {"magnetic_order": "ferromagnetic", "kind_of_order_is_decided_in_this_method": true, "net_moment_μB_per_formula_unit": 5.67, "magnetisation_T": 1.15, "site_moments_μB": {"Fe1": 2.47, "Fe2": 3.11, "Rh": 0.4, "Sn": -0.05}, "spin_polarisation_at_fermi_level_percent": -35, "with_spin_orbit": {"sizes_of_spin_moments_μB": {"Fe": {"from": 2.48, "to": 3.1}, "Rh": 0.4}, "net_spin_moment_μB_per_formula_unit": 5.68}, "without_it_on_the_same_k_points": {"sizes_of_spin_moments_μB": {"Fe": {"from": 2.48, "to": 3.1}, "Rh": 0.4}, "net_spin_moment_μB_per_formula_unit": 5.68}, "list_of_orders": [{"order": "parallel spins", "energy_meV_per_magnetic_atom": 0}, {"order": "spins opposed in 1/4 of the Fe1–Fe2 pairs at 2.65 Å, half of the Fe2–Fe2 pairs at 4.33 Å and 7/12 of the Fe1–Fe2 pairs at 5.08 Å", "energy_meV_per_magnetic_atom": 127}, {"order": "spins opposed in 1/4 of the Fe1–Fe2 pairs at 2.65 Å, half of the Fe2–Fe2 pairs at 4.33 Å and 3/4 of the Fe1–Fe2 pairs at 5.08 Å", "energy_meV_per_magnetic_atom": 145}, {"order": "spins opposed in all of the Fe1–Fe2 pairs at 2.65 Å, none of the Fe2–Fe2 pairs at 4.33 Å and all of the Fe1–Fe2 pairs at 5.08 Å", "energy_meV_per_magnetic_atom": 406}]}, "structure": {"cell": {"a": 6.125}, "sites": [["Fe", "4a", 0, 0, 0], ["Fe", "4c", 0.25, 0.25, 0.25], ["Rh", "4b", 0.5, 0.5, 0.5], ["Sn", "4d", 0.75, 0.75, 0.75]], "relaxed_in": "r²SCAN", "starting_structure": "a calculated one from the Open Quantum Materials Database"}, "ground_state": {"method": "r²SCAN", "program": "dft", "energy_above_hull_meV_per_atom": 109}, "notes_on_the_results": {"notes": ["By their coarse meshes of k-points, the list's energies can be several meV off.", "The polarisation is averaged over about 0.1 eV, and is negative since it favours the minority spin.", "This is the lowest state found from ten collinear starts. The list's distances and energies, per Fe, are from rougher runs with fewer k-points, on the structure relaxed from parallel spins. With the two compared states relaxed and with the full k-points, the best other state of short period (spins opposed in 1/4 of the Fe1–Fe2 pairs at 2.65 Å, half of Fe2–Fe2 at 4.33 Å and 3/4 of Fe1–Fe2 at 5.08 Å) lies 134 meV per Fe higher. An order that turns over less often, as with two layers up and two down, or unevenly, as with one spin in four, lies closer to parallel spins, at +127 meV per Fe in the rougher runs, but isn't counted as the best other state. The list leaves out further states, from +168 up."]}}